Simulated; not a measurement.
{"formula": "SmRhZn", "space_group": "Pnma", "property": "surface energy and work function", "of": {"face": "(2 1 0)", "termination": "Rh, with Sm at 0.25 Å beneath it as cut"}, "method": {"name": "r²SCAN on a slab", "program": "our DFT code", "known_error": "In our r²SCAN tests, work functions were 0.2 eV too low on average and up to 0.7 (37 faces of 16 crystals), and five elements' mean surface energies within 21% of measurement; compounds' are untested."}, "notes": ["The surface stress is rough: in our test on one face of a metal, it went from 0.8 to 1.9 N/m with the mesh and the thickness.", "The slab is bare and stoichiometric. A learned potential (PET-OMat) chose its cut and starting positions, from which r²SCAN relaxed it. A reconstruction may have been missed, and no other thickness was tried.", "The remaining notes are on the crystal's structure and ground state.", "Sm is calculated as trivalent, with its 4f electrons held in the core, so their moment and levels are left out. Its PAW file is pslibrary's, regenerated with an added f projector that was set by agreement with VASP."], "structure": {"cell": {"a": 7.015, "b": 4.064, "c": 8.121}, "sites": [["Sm", "4c", 0.0373, 0.25, 0.1868], ["Rh", "4c", 0.2594, 0.25, 0.8803], ["Zn", "4c", 0.1373, 0.25, 0.5638]], "relaxed_in": "r²SCAN", "starting_structure": "a calculated one from the Materials Project", "slab": {"atoms": 48, "thickness_A": 10.6, "surface_cell": {"a": 8.12, "b": 10.74, "gamma": 90.0}}}, "values": {"surface_energy_J_per_m2": 1.14, "work_function_eV": 3.55, "tensile_surface_stress_averaged_over_directions_N_per_m": 1.0, "outer_atoms_move_out_from_slab_middle_A": {"Rh": -0.24}}, "ground_state": {"method": "r²SCAN", "program": "our DFT code", "energy_above_hull_meV_per_atom": 0, "magnetic_order_without_4f_moments": "none"}, "notes_on_the_results": {"notes": ["The cut breaks 13.8 Sm–Zn (3.12 to 3.47 Å), 9.2 Rh–Zn (2.62 to 2.69 Å), 9.2 Sm–Rh (2.94 to 2.96 Å), 6.9 Sm–Sm (3.65 to 3.69 Å) and 2.3 Zn–Zn (2.99 Å) bonds per nm², for the two new faces together."]}, "run_times": {"this_property": ["The learned potential PET-OMat, first guess at the structure, which DFT may not use (12 atoms): 8 s on 4 vCPUs (Intel Xeon).", "The learned potential PET-OMat, screening and relaxations of candidate slabs, 3 runs (at most 112 atoms): from 40 s (1 face) to 4.1 min (13 faces) on 16 vCPUs, summing to 5.6 min.", "Our DFT code, r²SCAN relaxation in a fixed cell, 4 runs (cell with vacuum): from 20 s (24 atoms, 45 k-points, 4 steps) to 64 s (24 atoms, 54 k-points, 5 steps) on 16 vCPUs, summing to 2.6 min.", "Our DFT code, r²SCAN single point, 7 runs: from 13 s (12 atoms, 980 k-points) to 67 s (24 atoms, 112 k-points, cell with vacuum) on 16 vCPUs, summing to 4.1 min.", "Together these used 3.3 vCPU-hours.", "These runs were for 4 cuts of its faces together."]}}